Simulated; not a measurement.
{"formula": "Sr3PdAu2", "space_group": "Cmmm", "property": "Bader charges", "method": {"name": "r²SCAN, with Bader's analysis of the density", "program": "our DFT code", "known_error": "In our tests on over 100 crystals, our DFT code's and VASP's mean charges of an element differed by 0.01 e in the median, and by about 0.3 e at most, in perchlorates, where our DFT code's match a calculation with all the electrons."}, "notes": ["A Bader charge is not an oxidation state: in a salt it's usually smaller, and in an alloy it also counts how the atoms share the space.", "Our own script averages the atoms' charges, and gives any maximum of the density on a bond between two like atoms of a non-metal or metalloid to those atoms.", "Electrons between the atoms, as in an electride, count as an atom's unless the density has a maximum there.", "The values leave out spin–orbit coupling."], "values": {"mean_charges_e": {"Sr": 1.34, "Pd": -1.36, "Au": -1.33}, "mean_basin_volumes_Å3": {"Sr": 19.3, "Pd": 33.2, "Au": 35.0}}, "structure": {"cell": {"a": 5.339, "b": 16.008, "c": 7.538}, "sites": [["Sr", "4k", 0, 0, 0.2476], ["Sr", "8n", 0, 0.3319, 0.2462], ["Pd", "4i", 0, 0.1678, 0], ["Au", "2b", 0.5, 0, 0], ["Au", "2c", 0.5, 0, 0.5], ["Au", "4j", 0, 0.166, 0.5]], "relaxed_in": "r²SCAN", "starting_structure": "a calculated one from the Alexandria database"}, "ground_state": {"method": "r²SCAN", "program": "our DFT code", "energy_above_hull_meV_per_atom": 66, "magnetic_order": "none"}, "run_times": {"this_property": ["Our DFT code, r²SCAN single point with Bader charges (12 atoms, 270 k-points): 10 s on 16 vCPUs (AMD EPYC)."]}}